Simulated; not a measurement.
{"formula": "Ca6NiAs2", "space_group": "P-62m", "property": "Bader charges", "method": {"name": "r²SCAN+rVV10, with Bader's analysis of the density", "program": "our DFT code", "known_error": "In our tests on over 100 crystals, our DFT code's and VASP's mean charges of an element differed by 0.01 e in the median, and by about 0.3 e at most, in perchlorates, where our DFT code's match a calculation with all the electrons."}, "notes": ["Sites are numbered by element in the order of the structure's list, and are given only where an element's atoms differ by 0.05 e or more.", "A Bader charge is not an oxidation state: in a salt it's usually smaller, and in an alloy it also counts how the atoms share the space.", "Our own script averages the atoms' charges, and gives any maximum of the density on a bond between two like atoms of a non-metal or metalloid to those atoms.", "Electrons between the atoms, as in an electride, count as an atom's unless the density has a maximum there.", "The remaining notes are on the crystal's structure and ground state.", "r²SCAN+rVV10 can give a metal moments that are too large, or that the real one lacks, and can choose the wrong order."], "caution": "The crystal's structure or ground state is in some doubt; see the notes after the results.", "values": {"mean_charges_e": {"Ca": 1.25, "Ni": -3.1, "As": -2.2}, "charges_of_unlike_sites_e": {"Ca1": 1.31, "Ca2": 1.19}, "mean_basin_volumes_Å3": {"Ca": 16.4, "Ni": 50.3, "As": 43.6}}, "structure": {"cell": {"a": 7.879, "c": 4.387}, "sites": [["Ca", "3f", 0.4146, 0, 0], ["Ca", "3g", 0.7475, 0, 0.5], ["Ni", "1a", 0, 0, 0], ["As", "2d", "1/3", "2/3", 0.5]], "relaxed_in": "r²SCAN+rVV10", "starting_structure": "a calculated one from the Alexandria database"}, "ground_state": {"method": "r²SCAN+rVV10", "program": "our DFT code", "energy_above_hull_meV_per_atom": 86, "magnetic_order": "ferromagnetic", "kind_of_order_is_decided_in_this_method": false}, "notes_on_the_results": {"notes": ["The remaining notes are on the crystal's structure and ground state.", "The magnetic order is undecided, since a rougher run with opposed spins, which are slight within the atomic spheres, ended near or below parallel spins and wasn't followed up."]}, "run_times": {"this_property": ["Our DFT code, r²SCAN+rVV10 single point with Bader charges (9 atoms, 539 k-points, spin-polarised): 61 s on 16 vCPUs (AMD EPYC)."]}}